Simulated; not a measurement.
{"formula": "Sr4NiTaO8", "space_group": "Cmmm", "property": "magnetic ordering temperature, exchange couplings and magnons", "method": {"name": "r²SCAN+U (U = 2.4 eV on Ni) fit to collinear orders' energies, with a classical Monte Carlo", "program": "The DFT code and UppASD 6.0.2", "known_error": "On oxides and fluorides with a U it was mostly too low, and came within a quarter of the measured ordering temperature for 7 of 9 in our first test but only 1 of 11 in a second, where it gave 0.1 to 2 times the measured one, and it was far too high for a ferromagnetic iodide."}, "notes": ["These values belong to the calculated collinear order, which may well not be the real one, and another order would have others.", "The couplings are from the energies of collinear orders, with the relaxed crystal held. 10 runs were made, in cells of up to 28 atoms. The k-meshes have 60 to 72 points.", "The model leaves out anisotropy, which can hold a collinear order against a small gain.", "The Curie–Weiss temperature is much rougher than an ordering temperature, and can have the wrong sign where couplings compete.", "A coupling's neighbours are the number of such pairs that an atom of its first site has, on average.", "With the same couplings, quantum spins S would have mean-field and Curie–Weiss temperatures (S + 1)/S times as large as these classical ones.", "With a U the couplings and magnons may still be too strong. Classical spins order too low, which can hide that in the temperature.", "The values leave out spin–orbit coupling.", "The remaining notes are on the crystal's structure and ground state.", "In our tests on oxides, the gap in r²SCAN with a U missed measured ones by 0.5 eV on average, and was about as often too wide as too narrow.", "r²SCAN+U can choose the wrong magnetic order, or give one to a crystal that really has none."], "caution": "Some of these results are doubtful; see the notes after them.", "structure": {"cell": {"a": 5.574, "b": 12.463, "c": 5.556}, "sites": [["Sr", "4i", 0, 0.354, 0], ["Sr", "4j", 0, 0.1422, 0.5], ["Ni", "2a", 0, 0, 0], ["Ta", "2c", 0.5, 0, 0.5], ["O", "4i", 0, 0.1562, 0], ["O", "4j", 0, 0.3381, 0.5], ["O", "8o", 0.2524, 0, 0.2515]], "relaxed_in": "r²SCAN+U (U = 2.4 eV on Ni)", "starting_structure": "a calculated one, made by putting other elements into a structure from the Materials Project or the Crystallography Open Database and relaxing it with the learned potential PET-OMat"}, "values": {"curie_temperature_K": null, "mean_field_temperature_K": null, "curie_weiss_temperature_K": 22, "model_keeps_the_order": false, "magnon_bandwidth_meV": null, "mean_spins_with_what_they_induce_μB": {"Ni": 1.0}, "chief_couplings": [{"pair": "Ni–Ni", "distance_Å": 5.56, "neighbours": 2, "J_meV": -0.07}, {"pair": "Ni–Ni", "distance_Å": 5.57, "neighbours": 2, "J_meV": -0.05}, {"pair": "Ni–Ni", "distance_Å": 6.83, "neighbours": 4, "J_meV": -0.01}, {"pair": "Ni–Ni", "distance_Å": 7.87, "neighbours": 4, "J_meV": 1.48}, {"pair": "Ni–Ni", "distance_Å": 8.8, "neighbours": 8, "J_meV": 0.0}]}, "ground_state": {"method": "r²SCAN+U", "program": "dft", "energy_above_hull_meV_per_atom": 0, "magnetic_order": "ferromagnetic", "kind_of_order_is_decided_in_this_method": false}, "notes_on_the_results": {"notes": ["They are fitted to E = −Σ J e·e over pairs of unit vectors, so a positive J favours parallel spins. There are 5 couplings, out to 8.8 Å, which take in those of longer bonds. They have as many terms as there are energies, so nothing tests the fit. One of the orders lies 0.28 meV per spin below the calculated order.", "All of one atom's couplings add up to: Ni +5.62 meV.", "Cooled in UppASD, the model ends in a spiral or canted state, 0.28 meV per spin below this order. That gain is 9.1% of the cooled state's energy. In that state the Ni–Ni pairs at 5.56 Å that are parallel in this order have a mean cosine of −1.00, and the Ni–Ni pairs at 5.57 Å that are parallel in this order have a mean cosine of −1.00.", "In a classical Monte Carlo (UppASD) the cooled state orders at 13 K, against 24 K in mean field. Since that state isn't the collinear order that was calculated, neither of its temperatures is given as a value. In one direction its order has next to no stiffness, since its layers or chains are hardly coupled or since couplings cancel, and a lone layer or chain of such spins never quite orders. So the Monte Carlo's figure is only an estimate: the temperature at which the order spreads across the finite sample that was simulated, or across one of its layers. Whether and where the real crystal orders would depend on its anisotropy and on quantum fluctuations, which are left out.", "The remaining notes are on the crystal's structure and ground state.", "The magnetic order is undecided, since the lowest states are too close to rank with confidence."]}, "run_times": {"this_property": ["r²SCAN+U single point, 10 runs (28 atoms, spin-polarised): from 16 s to 22 s (both of those: 60 k-points) on 16 vCPUs (AMD EPYC), summing to 3.2 min.", "UppASD, classical Heisenberg Monte Carlo temperature scan with the model's ground state (1 spin and 10 couplings per cell, supercells of some thousands of spins): 46 s on 16 vCPUs (AMD EPYC).", "Together these used 63 vCPU-minutes."]}}